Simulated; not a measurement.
{"series": "Sharp joins with Rh(001)", "what_changes": "the other conductor, and with it the match of the lattices", "about": "These values are gathered from the members' own records, and the series may have further members that aren't given here. A pair of members is compared in the methods that have both. The methods disagree on it if two put it in opposite orders, each by more than any stated margin, and it's otherwise too close to tell if one is within that margin. Signs are counted likewise. A percentage is null where the mean size is within the margin. Agreement between methods doesn't show that they're right.", "quantities": [{"quantity": "the specific resistance at 300 K, in fΩ m²", "methods_and_checks": ["Landauer transmission at zero bias between perfect leads, by plane-wave DFT, with every method on one structure. The value is 1/G − (1/G₁ + 1/G₂)/2, where G₁ and G₂ are the ballistic conductances of the two leads alone. This method missed its lab check. On sharp joins of 27 pairs of elemental metals, the main method differed from the resistances measured in cold, mostly sputtered multilayers by a factor of 1.8 on average, with 16 too high, and several off by over threefold. A magnet counted by a quarter of the sum of its two spins' resistances. Without the 4 pairs that mix most in those samples the mean factor was 1.6. Where two pairs' measurements differ by over 75%, it ordered them rightly 83% of the time. Through a layer of h-BN it was many orders of magnitude under the one measurement, whose transferred sheet may not have been in clean contact. We found no usable measurement for a conducting liner, a residue or a compound's join."], "members": [{"member": "Cu(001)", "note": "10:9 cells of Cu:Rh, with their closest rows 18° apart and strains of up to 0.4%. Other forms, in r²SCAN: 0.59 (0.01 J/m² higher).", "r²SCAN": 0.555, "PBEsol": 0.584, "LAK": 0.529}, {"member": "Ir(001)", "note": "4:4 cells of Rh:Ir, with their closest rows 0° apart and strains of up to 0.6%.", "r²SCAN": 0.0678, "PBEsol": 0.0625, "LAK": 0.0839, "PBEsol+SOC": 0.0847}, {"member": "Mo(001)", "note": "10:13 cells of Mo:Rh, with their closest rows 15° apart and strains of up to 1.4%. Other forms, in r²SCAN: 1.45 (0.01 J/m² higher).", "r²SCAN": 1.32, "PBEsol": 1.25, "LAK": 1.42}], "agreement": {"margin": 0.02, "all methods": {"on_each_member's_sign": {"agree": 3, "disagree": 0}, "on_each_pair's_order": {"agree": 3, "disagree": 0}}, "PBEsol against r²SCAN": {"on_each_member's_sign": {"agree": 3, "disagree": 0}, "on_each_pair's_order": {"agree": 3, "disagree": 0}, "mean_difference": -0.0154, "mean_absolute_difference_as_percent_of_the_mean_size": 5.4, "mean_absolute_difference_in_changes_between_members_as_percent_of_their_mean_size": 7.9}, "LAK against r²SCAN": {"on_each_member's_sign": {"agree": 3, "disagree": 0}, "on_each_pair's_order": {"agree": 3, "disagree": 0}, "mean_difference": 0.03, "mean_absolute_difference_as_percent_of_the_mean_size": 7.3, "mean_absolute_difference_in_changes_between_members_as_percent_of_their_mean_size": 10.1}}}, {"quantity": "the work of adhesion (the least, where several interfaces were parted), in J/m²", "methods_and_checks": ["Plane-wave DFT, at 0 K, with the other methods as single points. Works of adhesion missed our lab check, on 12 similar pairs, nearly all with Cu. Clean cells at 0 K differed from the measurements, most of which were made hot, by 99% of their size on average (10 too high)."], "members": [{"member": "Cu(001)", "note": "10:9 cells of Cu:Rh, with their closest rows 18° apart and strains of up to 0.4%.", "r²SCAN": 3.38, "PBEsol": 3.55, "RPBE": 2.52}, {"member": "Ir(001)", "note": "4:4 cells of Rh:Ir, with their closest rows 0° apart and strains of up to 0.6%.", "r²SCAN": 5.9, "PBEsol": 6.26, "RPBE": 4.88}, {"member": "Mo(001)", "note": "10:13 cells of Mo:Rh, with their closest rows 15° apart and strains of up to 1.4%.", "r²SCAN": 4.85, "PBEsol": 4.97, "RPBE": 4.04}], "agreement": {"margin": 0.05, "all methods": {"on_each_member's_sign": {"agree": 3, "disagree": 0}, "on_each_pair's_order": {"agree": 3, "disagree": 0}}, "PBEsol against r²SCAN": {"on_each_member's_sign": {"agree": 3, "disagree": 0}, "on_each_pair's_order": {"agree": 3, "disagree": 0}, "mean_difference": 0.217, "mean_absolute_difference_as_percent_of_the_mean_size": 4.6, "mean_absolute_difference_in_changes_between_members_as_percent_of_their_mean_size": 9.5}, "RPBE against r²SCAN": {"on_each_member's_sign": {"agree": 3, "disagree": 0}, "on_each_pair's_order": {"agree": 3, "disagree": 0}, "mean_difference": -0.897, "mean_absolute_difference_as_percent_of_the_mean_size": 19.0, "mean_absolute_difference_in_changes_between_members_as_percent_of_their_mean_size": 8.3}}}]}